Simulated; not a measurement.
{"formula": "Ba2Zn2(PO4)2(TeO3)", "space_group": "P2_1/c", "property": "Bader charges", "method": {"name": "r²SCAN, with Bader's analysis of the density", "program": "our DFT code", "known_error": "In our tests on over 100 crystals, our DFT code's and VASP's mean charges of an element differed by 0.01 e in the median, and by about 0.3 e at most, in perchlorates, where our DFT code's match a calculation with all the electrons."}, "notes": ["Sites are numbered by element in the order of the structure's list, and are given only where an element's atoms differ by 0.05 e or more.", "A Bader charge is not an oxidation state: in a salt it's usually smaller, and in an alloy it also counts how the atoms share the space.", "Our own script averages the atoms' charges, and gives any maximum of the density on a bond between two like atoms of a non-metal or metalloid to those atoms.", "The values leave out spin–orbit coupling.", "The remaining notes are on the crystal's structure and ground state.", "The gap in r²SCAN is typically 20 to 30% too narrow, by our tests."], "values": {"mean_charges_e": {"Ba": 1.69, "Zn": 1.38, "P": 3.86, "Te": 2.33, "O": -1.47}, "charges_of_unlike_sites_e": {"O1": -1.55, "O2": -1.58, "O3": -1.22, "O4": -1.55, "O5": -1.52, "O6": -1.26, "O7": -1.26, "O8": -1.54, "O9": -1.58, "O10": -1.55, "O11": -1.57}, "mean_basin_volumes_Å3": {"Ba": 24.4, "Zn": 10.6, "P": 2.8, "Te": 18.5, "O": 15.8}}, "structure": {"cell": {"a": 7.031, "b": 16.15, "c": 9.805, "beta": 106.03}, "sites": [["Ba", "4e", 0.2231, 0.2398, 0.3865], ["Ba", "4e", 0.241, 0.5943, 0.9637], ["Zn", "4e", 0.0689, 0.5438, 0.3002], ["Zn", "4e", 0.3173, 0.6441, 0.5809], ["P", "4e", 0.274, 0.1013, 0.6641], ["P", "4e", 0.2956, 0.7139, 0.2733], ["Te", "4e", 0.3329, 0.0556, 0.1125], ["O", "4e", 0.1195, 0.6529, 0.2248], ["O", "4e", 0.1272, 0.1738, 0.626], ["O", "4e", 0.1436, 0.1321, 0.0326], ["O", "4e", 0.1516, 0.0197, 0.6557], ["O", "4e", 0.2125, 0.6995, 0.7175], ["O", "4e", 0.2123, 0.0189, 0.2514], ["O", "4e", 0.2396, 0.5379, 0.4895], ["O", "4e", 0.3674, 0.7193, 0.4368], ["O", "4e", 0.3951, 0.0944, 0.5572], ["O", "4e", 0.4051, 0.1124, 0.8186], ["O", "4e", 0.4609, 0.6872, 0.2094]], "relaxed_in": "r²SCAN", "starting_structure": "a measured one from the Crystallography Open Database"}, "ground_state": {"method": "r²SCAN", "program": "our DFT code", "energy_above_hull_meV_per_atom": 0, "magnetic_order": "none"}, "run_times": {"this_property": ["Our DFT code, r²SCAN single point with Bader charges (72 atoms, 40 k-points): 90 s on 16 vCPUs (AMD EPYC)."]}}